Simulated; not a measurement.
{"material": "amorphous Ga₀.₆Ca₀.₄O₁.₁₁N₀.₁₂ on GaN", "family": "amorphous insulators on GaN and silicon carbide", "design": {"channel": "GaN", "host": "Ga", "guest": "Ca", "share": 0.4, "nitrogen": 0.1}, "what": "one cell of amorphous Ga₀.₆Ca₀.₄O₁.₁₁N₀.₁₂", "formula": "Ca22Ga33N7O61", "method": "Quenched from the melt with the learned potential PET-MAD, which also gave the vibrations, and relaxed with its cell in r²SCAN (our DFT code). The gap with vibrations is from one snapshot, so its difference from the gap at rest is noisy. A gap is at Γ. It passes over one filled level for every 20 anions, and up to as many empty ones that are spread over fewer than ten atoms. The optical permittivity is from r²SCAN in VASP.", "check_against_measurements": {"summary": "Barriers for holes were compared with 18 photoemission values from three groups, mostly of simple oxides on GaN. A change of insulator within one group's values was 0.63 eV off, against 1.03 eV for predicting no change, but among the metal oxides alone it was hardly better than predicting no change. Barriers for electrons failed the same check (1.6 eV off, no better than no change), and oxynitrides, the interface's own dipole and the other properties are unchecked.", "properties": {"barrier for holes": {"bar": "missed, with an error in a change of 0.63 eV, where 0.5 was allowed and predicting no change gives 1.03", "least_change_taken_as_resolved": "0.65 eV"}}, "failed": {"barrier for electrons": "an error in a change of 1.63 eV, against a bar of 0.50 and 1.60 for predicting no change"}}, "known_limit": "Against 12 measured cases on GaN and SiC, ten of this method's conduction edges were within about 0.8 eV, as often high as low. MgO's was about 3 eV too low, and that of an oxide of Al and Ti 1.5 eV too high. So a change in the barrier for electrons between insulators was no better than predicting none.", "caveats": ["By our own rule, a cell is partly crystallised if its cations' strongest Bragg peak is over half a perfect crystal's. Glassy ones have 0.15 to 0.4 of it, and some lie between.", "The hybrid's gaps of these glasses can miss those of real films by about 2 eV either way. Silica's is 9.9 eV against a measured 8.9 (Afanas'ev and Stesmans, 2000), and MgO's barriers on GaN are 2.3 eV for holes and 0.1 for electrons, against a measured 1.2 and 2.8 (Supardan and colleagues, 2019)."], "quench_ps": 14.1, "partly_crystallised": false, "density_g_cm3": 4.043, "optical_permittivity_zz": 3.355, "gap_ev": {"r2scan": 2.566, "hse06": 3.526, "dielectric_dependent_pbe0": 4.681, "dielectric_dependent_pbe0_with_vibrations": 4.341}, "cations": {"Ca": {"anions_around": 5.409, "median_bond_angstrom": 2.365}, "Ga": {"anions_around": 4.061, "median_bond_angstrom": 1.875}}, "largest_force_left_ev_angstrom": 0.018, "structure_from_learned_potential": {"lattice_angstrom": [[12.05, 0.0, 0.0], [0.0, 12.05, 0.0], [0.0, 0.0, 12.05]], "sites_fractional": [["O", 0.8518, 0.6836, 0.7832], ["Ga", 0.5232, 0.5201, 0.83], ["O", 0.6508, 0.0495, 0.3441], ["Ga", 0.4698, 0.6562, 0.9889], ["Ga", 0.1171, 0.2295, 0.7773], ["Ga", 0.9608, 0.1563, 0.9777], ["Ca", 0.9664, 0.9931, 0.7724], ["O", 0.3064, 0.2202, 0.3829], ["N", 0.1525, 0.0808, 0.236], ["O", 0.8943, 0.4759, 0.7129], ["Ga", 0.8967, 0.8994, 0.067], ["Ca", 0.1077, 0.5972, 0.5325], ["Ga", 0.8818, 0.8515, 0.5721], ["Ga", 0.5185, 0.9527, 0.325], ["O", 0.2387, 0.012, 0.4818], ["O", 0.2566, 0.1727, 0.749], ["Ca", 0.3595, 0.8549, 0.1078], ["O", 0.43, 0.8809, 0.6603], ["Ca", 0.6823, 0.2135, 0.2071], ["O", 0.818, 0.9054, 0.7012], ["O", 0.7176, 0.5369, 0.5455], ["Ca", 0.9027, 0.3665, 0.3262], ["Ca", 0.4178, 0.3821, 0.072], ["Ga", 0.0349, 0.336, 0.5471], ["Ca", 0.4585, 0.9046, 0.8436], ["Ga", 0.6529, 0.1214, 0.4946], ["Ca", 0.906, 0.7663, 0.3352], ["Ga", 0.7892, 0.3543, 0.9499], ["O", 0.4148, 0.2377, 0.9636], ["O", 0.6198, 0.0473, 0.0657], ["Ga", 0.452, 0.2584, 0.362], ["O", 0.625, 0.016, 0.6067], ["Ca", 0.2302, 0.6119, 0.8801], ["O", 0.896, 0.6245, 0.193], ["O", 0.4694, 0.0931, 0.7793], ["O", 0.6006, 0.6046, 0.2643], ["O", 0.0082, 0.222, 0.6572], ["Ca", 0.8244, 0.2718, 0.7126], ["O", 0.5054, 0.8002, 0.9921], ["O", 0.8209, 0.9175, 0.447], ["O", 0.1958, 0.7694, 0.4976], ["O", 0.4626, 0.4037, 0.4212], ["Ca", 0.656, 0.8614, 0.0753], ["Ga", 0.5629, 0.878, 0.5844], ["Ga", 0.3518, 0.1366, 0.8673], ["Ga", 0.4839, 0.6973, 0.2621], ["O", 0.0492, 0.8504, 0.8335], ["Ga", 0.9988, 0.7095, 0.8284], ["O", 0.7822, 0.1827, 0.5388], ["O", 0.6469, 0.8864, 0.8305], ["O", 0.8119, 0.8926, 0.2056], ["O", 0.5134, 0.1786, 0.4821], ["O", 0.0489, 0.4308, 0.2214], ["Ga", 0.2786, 0.5598, 0.1389], ["Ga", 0.6106, 0.6142, 0.6255], ["O", 0.5007, 0.2581, 0.2166], ["Ga", 0.1275, 0.9065, 0.4893], ["Ca", 0.6902, 0.5125, 0.1341], ["Ga", 0.0487, 0.4694, 0.7478], ["O", 0.1593, 0.6481, 0.1703], ["O", 0.9109, 0.7026, 0.5371], ["O", 0.66, 0.7657, 0.6183], ["N", 0.0313, 0.6333, 0.9671], ["O", 0.9964, 0.2341, 0.1072], ["O", 0.732, 0.383, 0.267], ["Ca", 0.1599, 0.9504, 0.9449], ["O", 0.0931, 0.6166, 0.7377], ["O", 0.2517, 0.4787, 0.0155], ["O", 0.3369, 0.0123, 0.9652], ["O", 0.4011, 0.0322, 0.2696], ["O", 0.409, 0.6258, 0.8514], ["O", 0.0754, 0.1162, 0.8788], ["Ga", 0.8882, 0.636, 0.0335], ["O", 0.5411, 0.5146, 0.9951], ["N", 0.0465, 0.8759, 0.1], ["O", 0.071, 0.6599, 0.3584], ["Ga", 0.3622, 0.5119, 0.3697], ["Ca", 0.3766, 0.7463, 0.5355], ["O", 0.1073, 0.3691, 0.8451], ["O", 0.7199, 0.129, 0.8139], ["Ca", 0.4477, 0.1127, 0.1005], ["O", 0.9466, 0.4601, 0.491], ["O", 0.5275, 0.8408, 0.2196], ["N", 0.3626, 0.6652, 0.354], ["O", 0.0361, 0.2582, 0.4158], ["Ga", 0.0354, 0.5781, 0.2362], ["Ca", 0.0647, 0.4103, 0.024], ["Ca", 0.5601, 0.2568, 0.8318], ["O", 0.4698, 0.4013, 0.7568], ["Ga", 0.7281, 0.1018, 0.9735], ["Ca", 0.1861, 0.3494, 0.3309], ["Ca", 0.3832, 0.0706, 0.6106], ["Ca", 0.6304, 0.4778, 0.3936], ["N", 0.8147, 0.507, 0.9774], ["O", 0.0341, 0.9066, 0.3644], ["O", 0.398, 0.6569, 0.1264], ["Ga", 0.1092, 0.7419, 0.0504], ["Ca", 0.3741, 0.4279, 0.5998], ["O", 0.2424, 0.4814, 0.4577], ["O", 0.3225, 0.4467, 0.232], ["Ga", 0.7781, 0.533, 0.8225], ["O", 0.8184, 0.7734, 0.0144], ["N", 0.6458, 0.61, 0.7805], ["Ga", 0.1103, 0.9285, 0.2315], ["Ga", 0.8625, 0.5591, 0.5784], ["O", 0.9057, 0.2729, 0.8952], ["Ca", 0.946, 0.1002, 0.4881], ["Ga", 0.7947, 0.9915, 0.3161], ["O", 0.8781, 0.1238, 0.2944], ["O", 0.5017, 0.8691, 0.4475], ["Ga", 0.6984, 0.9992, 0.7409], ["Ga", 0.0176, 0.1475, 0.2292], ["O", 0.2396, 0.8505, 0.2567], ["O", 0.7112, 0.3802, 0.8162], ["Ga", 0.7174, 0.762, 0.7723], ["Ga", 0.2685, 0.0767, 0.3437], ["Ga", 0.2164, 0.7254, 0.3395], ["O", 0.0126, 0.9418, 0.5885], ["N", 0.8674, 0.0306, 0.9831], ["O", 0.2413, 0.7765, 0.9806], ["O", 0.131, 0.4188, 0.6276], ["O", 0.4727, 0.5895, 0.5742], ["O", 0.7034, 0.2521, 0.0235]]}, "structure_after_r2scan": {"lattice_angstrom": [[12.346, 0.078, -0.129], [0.078, 11.866, 0.05], [-0.129, 0.05, 11.936]], "sites_fractional": [["O", 0.8499, 0.6829, 0.7855], ["Ga", 0.5253, 0.5213, 0.8287], ["O", 0.6504, 0.0476, 0.3427], ["Ga", 0.4616, 0.6542, 0.9856], ["Ga", 0.1105, 0.2263, 0.7773], ["Ga", 0.9592, 0.1562, 0.9874], ["Ca", 0.9696, 0.9959, 0.7726], ["O", 0.3106, 0.2219, 0.3897], ["N", 0.1513, 0.089, 0.2379], ["O", 0.8894, 0.4734, 0.7089], ["Ga", 0.8954, 0.8967, 0.0686], ["Ca", 0.1157, 0.6034, 0.5389], ["Ga", 0.8857, 0.8477, 0.5747], ["Ga", 0.5186, 0.9541, 0.3243], ["O", 0.2406, 0.0131, 0.4841], ["O", 0.2471, 0.1693, 0.7513], ["Ca", 0.3569, 0.8541, 0.1038], ["O", 0.4365, 0.8854, 0.659], ["Ca", 0.6805, 0.2124, 0.2069], ["O", 0.8257, 0.9126, 0.6993], ["O", 0.7161, 0.5402, 0.5438], ["Ca", 0.9014, 0.3766, 0.2968], ["Ca", 0.4142, 0.3819, 0.0765], ["Ga", 0.0111, 0.3289, 0.5368], ["Ca", 0.4677, 0.9139, 0.8426], ["Ga", 0.6532, 0.1217, 0.4935], ["Ca", 0.915, 0.7686, 0.3349], ["Ga", 0.7918, 0.3523, 0.9528], ["O", 0.4131, 0.2384, 0.9659], ["O", 0.6186, 0.0442, 0.0576], ["Ga", 0.4514, 0.2585, 0.3598], ["O", 0.6275, 0.017, 0.6076], ["Ca", 0.2271, 0.6081, 0.8772], ["O", 0.9052, 0.6185, 0.1993], ["O", 0.4636, 0.1013, 0.7776], ["O", 0.5981, 0.6063, 0.2606], ["O", 1.0, 0.2152, 0.6539], ["Ca", 0.8196, 0.2703, 0.7129], ["O", 0.5037, 0.7976, 0.9885], ["O", 0.8283, 0.9181, 0.4469], ["O", 0.2028, 0.7721, 0.5003], ["O", 0.4697, 0.4056, 0.418], ["Ca", 0.6552, 0.8558, 0.074], ["Ga", 0.5654, 0.8796, 0.5848], ["Ga", 0.3487, 0.1406, 0.8665], ["Ga", 0.4828, 0.6997, 0.2612], ["O", 0.047, 0.8476, 0.8373], ["Ga", 0.9945, 0.7063, 0.8309], ["O", 0.7794, 0.1821, 0.5393], ["O", 0.6538, 0.8889, 0.8338], ["O", 0.8096, 0.888, 0.205], ["O", 0.5159, 0.1787, 0.4806], ["O", 0.0635, 0.4315, 0.2221], ["Ga", 0.2777, 0.5604, 0.1416], ["Ga", 0.6153, 0.618, 0.6253], ["O", 0.5006, 0.2576, 0.2151], ["Ga", 0.1302, 0.9093, 0.4918], ["Ca", 0.6793, 0.5131, 0.1254], ["Ga", 0.0404, 0.4664, 0.7402], ["O", 0.1637, 0.6524, 0.1733], ["O", 0.9137, 0.698, 0.5354], ["O", 0.6656, 0.7695, 0.6215], ["N", 0.0293, 0.6282, 0.9714], ["O", 0.9864, 0.2389, 0.1186], ["O", 0.7283, 0.384, 0.2576], ["Ca", 0.1616, 0.9504, 0.9432], ["O", 0.0864, 0.6145, 0.7381], ["O", 0.2511, 0.478, 0.0172], ["O", 0.3375, 0.0107, 0.9634], ["O", 0.4006, 0.0364, 0.2728], ["O", 0.4036, 0.6198, 0.8465], ["O", 0.0718, 0.1176, 0.8866], ["Ga", 0.8898, 0.6308, 0.0379], ["O", 0.5368, 0.512, 0.9939], ["N", 0.0439, 0.8758, 0.1008], ["O", 0.0799, 0.6614, 0.3627], ["Ga", 0.3658, 0.5157, 0.3744], ["Ca", 0.3808, 0.7491, 0.536], ["O", 0.105, 0.3693, 0.8402], ["O", 0.7184, 0.1304, 0.8137], ["Ca", 0.4508, 0.1085, 0.1003], ["O", 0.9222, 0.4471, 0.4761], ["O", 0.524, 0.8448, 0.2144], ["N", 0.3648, 0.6703, 0.3524], ["O", 0.0279, 0.252, 0.4009], ["Ga", 0.0462, 0.5801, 0.2386], ["Ca", 0.0708, 0.4071, 0.0252], ["Ca", 0.5635, 0.254, 0.8422], ["O", 0.4803, 0.3974, 0.7578], ["Ga", 0.7297, 0.0991, 0.9736], ["Ca", 0.1884, 0.3548, 0.3484], ["Ca", 0.3818, 0.0756, 0.6064], ["Ca", 0.6353, 0.4754, 0.3896], ["N", 0.8108, 0.5071, 0.9808], ["O", 0.039, 0.9103, 0.3644], ["O", 0.3962, 0.6541, 0.1246], ["Ga", 0.107, 0.7414, 0.0495], ["Ca", 0.3966, 0.4256, 0.5977], ["O", 0.2573, 0.4875, 0.4736], ["O", 0.3181, 0.4463, 0.2399], ["Ga", 0.7774, 0.5312, 0.8221], ["O", 0.8182, 0.7694, 0.0161], ["N", 0.6453, 0.6111, 0.7836], ["Ga", 0.1109, 0.9353, 0.2295], ["Ga", 0.8598, 0.5544, 0.5702], ["O", 0.9068, 0.2731, 0.8973], ["Ca", 0.936, 0.0912, 0.4883], ["Ga", 0.7921, 0.99, 0.3137], ["O", 0.8742, 0.1206, 0.2958], ["O", 0.5085, 0.8639, 0.4452], ["Ga", 0.7066, 0.9989, 0.7395], ["Ga", 0.0177, 0.1583, 0.2503], ["O", 0.2402, 0.8573, 0.2541], ["O", 0.7132, 0.3797, 0.8171], ["Ga", 0.7167, 0.7594, 0.7791], ["Ga", 0.2685, 0.0782, 0.3435], ["Ga", 0.2205, 0.7307, 0.3398], ["O", 0.0159, 0.9359, 0.5904], ["N", 0.867, 0.0309, 0.9856], ["O", 0.2363, 0.7733, 0.9806], ["O", 0.1057, 0.418, 0.6106], ["O", 0.4798, 0.5923, 0.5761], ["O", 0.7041, 0.2507, 0.0229]]}, "run_times": ["r²SCAN and HSE06 on the channel's crystal in our DFT code (4 atoms): 11 s on 16 vCPUs (Intel Xeon).", "melt, quench and vibrations of the glass with PET-MAD, 6 runs (123 atoms): 1,200 to 4,309 s each on 4 vCPUs (AMD EPYC, Intel Xeon).", "r²SCAN relaxation of the glass in our DFT code, 6 runs (123 atoms): 210 to 453 s each on 16 vCPUs (AMD EPYC, Intel Xeon).", "levels of the glass in our DFT code, once with HSE06 and twice with dielectric-dependent PBE0, 6 runs (123 atoms): 663 to 2,049 s each on 16 vCPUs (Intel Xeon).", "melt and quench of the insulator on the channel with PET-MAD, 10 runs (304 atoms): 701 to 2,039 s each on 16 vCPUs (AMD EPYC, Intel Xeon).", "r²SCAN relaxation of the stack in our DFT code, 10 runs (394 atoms): 457 to 940 s each on 16 vCPUs (Intel Xeon)."]}